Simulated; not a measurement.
{"formula": "MnCl2", "space_group": "R-3m", "property": "relaxed structure and ground state", "method": {"name": "HSEsol", "program": "dft", "in_general": "The crystal is relaxed with density functional theory in a plane-wave PAW code, using HSEsol, a hybrid of PBEsol with a quarter of exact exchange at short range, with spin. DFT starts from a learned potential's guess (PET-MAD or PET-OMat) where that lies near the starting structure, and from the starting structure too where the guess goes far. A few collinear magnetic orders are tried wherever a moment survives, and the relaxation keeps the starting symmetry unless such an order lowers it. All this is at 0 K, for perfectly ordered crystals, without zero-point energy, spin–orbit coupling, a Hubbard U or long-range dispersion forces. Here r²SCAN relaxes each crystal first and searches its magnetic orders. HSEsol then relaxes it again on a coarser k-mesh, and its energy is corrected to the usual mesh by the change that r²SCAN shows between the two. In HSE06, where we tested it, that leaves an error of about 2 meV per atom in an insulator, and up to 20 in a metal. Where both functionals give a crystal no moments and a gap of over 0.15 eV, and r²SCAN shows that the coarser mesh displaces its structure, that is corrected in the same way.", "caveats": ["HSEsol keeps HSE06's screening length, which HSE06's authors chose partly by its agreement with 13 solids' measured band gaps, and this crystal may have been among them."]}, "caution": "Some of these results are doubtful; see the notes after them.", "values": {"volume_Å3_per_atom": 24.16, "density_g_per_cm3": 2.88, "formation_energy_eV_per_atom": -1.645, "band_gap_eV": 5.04, "least_direct_gap_eV": 5.05, "magnetic_order": "antiferromagnetic", "net_spin_moment_μB_per_formula_unit": 0.0, "largest_atomic_spin_moment_μB": 4.47}, "structure": {"cell": {"a": 3.66, "c": 18.744}, "sites": [["Mn", "3a", 0, 0, 0], ["Cl", "6c", 0, 0, 0.2599]], "relaxed_in": "HSEsol", "starting_structure": "a calculated one from the Alexandria database", "before_relaxation": {"space_group": "R-3m", "cell": {"a": 3.71, "c": 19.604}, "sites": [["Mn", "3a", 0, 0, 0], ["Cl", "6c", 0, 0, 0.263]]}}, "notes_on_the_results": {"notes": ["Relaxed MnCl₂: space group R-3m, 3 atoms in the primitive cell, 24.16 Å³ per atom, 2.88 g/cm³", "Neighbours: Mn has 6 Cl at 2.52 Å [MnCl₆ octahedron, angles 87 to 93°]. Cl has 3 Mn at 2.52 Å. The shortest Mn–Mn distance is 3.66 Å.", "The strongest bonds, judged by their lengths, form layers, and the shortest contact between those is Cl–Cl at 4.08 Å.", "Formation energy: −1.645 eV per atom, from antiferromagnetic δ-Mn (space group Im-3m, not its usual form) and Cl₂ molecules.", "Magnetism: antiferromagnetic, with no net moment. Spins are opposed in 2/3 of the Mn–Mn pairs at 3.66 Å. The spins form (110) layers 1.8 Å apart, two up and two down. The moments within atomic spheres, whose radii are about 0.4 of each atom's shortest bond and so grow with it, are Mn ±4.47 μB. r²SCAN searched the magnetic orders from 11 collinear starts, and its best with opposed spins was then relaxed in HSEsol, as were parallel spins. In HSEsol it lies 2.8 meV per Mn below them. In r²SCAN itself, the best order with opposed spins lies 2.5 meV per Mn below parallel spins.", "This order shifts atoms by up to 0.01 Å, which is averaged out in the structure above.", "r²SCAN had relaxed the crystal to 23.81 Å³ per atom.", "Band gap (HSEsol): 5.04 eV, indirect. The least direct gap is 5.05 eV. That is in the zone of the magnetic cell, which is 4 times as large as the crystal's primitive cell and folds its bands. On this structure r²SCAN's gap is 3.29 eV, and its least direct gap is 3.30 eV."]}, "run_times": {"this_calculation": ["The learned potential PET-OMat, first guess at the structure, which DFT may not use (3 atoms): 12 s on 4 vCPUs (AMD EPYC).", "r²SCAN single point, 18 runs (spin-polarised): from 3 s (3 atoms, 108 k-points, light settings) to 30 s (12 atoms, 36 k-points) on 4 vCPUs, summing to 2.8 min.", "r²SCAN single point (12 atoms, 128 k-points, spin-polarised): 20 s on 16 vCPUs (Intel Xeon).", "r²SCAN relaxation, 6 runs (spin-polarised): from 11 s (3 atoms, 108 k-points, 2 steps) to 1.9 min (6 atoms, 72 k-points, 12 steps) on 4 vCPUs (Intel Xeon), summing to 3.7 min.", "r²SCAN relaxation, 2 runs (spin-polarised): 27 s (6 atoms, 256 k-points, 7 steps) and 82 s (12 atoms, 128 k-points, 5 steps) on 16 vCPUs.", "HSEsol single point, 4 runs (spin-polarised): from 14 s (3 atoms, 144 k-points) to 2.7 min (12 atoms, 36 k-points) on 16 vCPUs, summing to 5.8 min.", "PBEsol+U single point, 2 runs (spin-polarised): 4 s (3 atoms, 32 k-points) and 11 s (12 atoms, 8 k-points) on 4 vCPUs (Intel Xeon).", "HSEsol relaxation, 2 runs (spin-polarised): 1.8 min (3 atoms, 144 k-points, 7 steps) and 12 min (12 atoms, 36 k-points, 8 steps) on 16 vCPUs (AMD EPYC).", "r²SCAN single point with band energies, 3 runs (12 atoms, 128 k-points, spin-polarised): from 11 s (bands at 10 k-points) to 33 s (bands at 85 k-points) on 16 vCPUs, summing to 59 s.", "HSEsol single point with band energies (12 atoms, 20 k-points, bands at 4 k-points, spin-polarised): 92 s on 16 vCPUs (AMD EPYC).", "Together these used 7.1 vCPU-hours."]}}